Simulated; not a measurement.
{"formula": "Ni3Si0.25Ge0.75", "space_group": "Pm-3m", "property": "random alloy", "of": {"alloy": "Ni3Si1-xGex", "x": 0.75}, "method": {"name": "r²SCAN on a special quasirandom cell of 64 atoms, at 0 K and without the entropy of mixing", "program": "The DFT code, and icet 4.0 for the arrangement", "known_error": "We have no test on such alloys, and in our tests on eight alloys of two metals, the mixing energy missed the measured or fitted one by 17 meV per atom on average, and by 48 in Cu–Au."}, "notes": ["Neither end member was found to have moments, and the cell was calculated without spin.", "The cell holds only 4 Si atoms, so it is a rough stand-in for a random alloy.", "The distances are means over each shared site's 12 nearest atoms.", "The formation energy is relative to ferromagnetic fcc Ni, diamond Ge and diamond Si."], "caution": "Some of these results are doubtful; see the notes after them.", "structure": {"cell": {"a": 3.516}, "sites": [["Ni", "3c", 0, 0.5, 0.5], [{"Si": 0.25, "Ge": 0.75}, "1a", 0, 0, 0]], "relaxed_in": "r²SCAN", "starting_structure": "one between the relaxed Ni3Si and Ni3Ge, both begun in the structure of Ni3Si, which is a calculated one from the Materials Project"}, "values": {"mixing_energy_meV_per_atom": 1.6, "interaction_parameter_eV_per_shared_site": 0.034, "formation_energy_eV_per_atom": -0.291, "density_g_per_cm3": 9.08, "volume_Å3_per_atom": 10.87, "volume_above_vegards_law_percent": 0.0, "mean_nearest_neighbour_distances_Å": {"Ni–Si": 2.46, "Ni–Ge": 2.49}}, "ground_state": {"method": "r²SCAN", "program": "dft", "energy_above_hull_meV_per_atom": 2}, "notes_on_the_results": {"notes": ["The mixing energy takes the end members on the cell's own k-points, and would be 1.5 meV per atom with them on their usual meshes. In our tests on small cells of metals, the k-points left errors of up to 4 meV per atom in the mixing energy.", "The structure is the supercell's average, in Ni3Si's symmetry, and the atoms lie up to 0.04 Å from its sites. A learned potential took the relaxation's first steps, and DFT finished it.", "Another structure of this formula, one from Alexandria in space group P4/mmm, lies 1 meV per atom below the crystal, which counts as a tie, and has nearly the same volume."]}, "run_times": {"this_property": ["r²SCAN single point, 5 runs (4 atoms): from 2 s (256 k-points, spin-polarised) to 8 s (686 k-points, spin-polarised, light settings) on 4 vCPUs, summing to 24 s.", "r²SCAN relaxation, 2 runs (4 atoms, 5 steps): 9 s (5,324 k-points) and 12 s (864 k-points, spin-polarised) on 4 vCPUs.", "r²SCAN single point with band energies (4 atoms, 11×11×11 k-mesh, bands at 190 k-points): 6 s on 4 vCPUs (AMD EPYC 9R45).", "The learned potential PET-OMat, first guess at the structure, which DFT may not use (4 atoms): 10 s on 4 vCPUs (AMD EPYC).", "r²SCAN single point, 12 runs: from 5 s (4 atoms, 686 k-points, light settings) to 18 s (8 atoms, 432 k-points, spin-polarised, light settings) on 4 vCPUs (AMD EPYC), summing to 1.9 min.", "r²SCAN single point (64 atoms, 5×5×5 k-mesh): 4.0 min on 16 vCPUs (AMD EPYC).", "r²SCAN relaxation (4 atoms, 864 k-points, spin-polarised, 5 steps): 13 s on 4 vCPUs (AMD EPYC).", "r²SCAN relaxation, 2 runs: 7 s (4 atoms, 4,394 k-points, spin-polarised, 2 steps) and 4.7 min (64 atoms, 4×4×4 k-mesh, 4 steps) on 16 vCPUs (AMD EPYC).", "r²SCAN single point with band energies (4 atoms, 11×11×11 k-mesh, bands at 176 k-points): 7 s on 4 vCPUs (AMD EPYC).", "The learned potential PET-MAD, relaxations of the shaken end members, with the choice of their supercell (64 atoms): 38 s on 4 vCPUs (AMD EPYC).", "icet and the learned potential PET-MAD, search for a special quasirandom structure, and its relaxation to start DFT from (64 atoms): 29 s on 4 vCPUs (AMD EPYC).", "Together these used 2.6 vCPU-hours.", "Its runs, timed or not, include those on its pure end members."]}}